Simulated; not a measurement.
{"formula": "Fe6GaSi", "space_group": "P4/mmm", "property": "optical response and colour of a metal", "method": {"name": "r²SCAN", "program": "dft", "known_error": "In our tests on 21 metals, its reflectance near 633 nm missed the measured one by 4 percentage points in the median, but by 19 to 28 in copper, TiN and AuAl₂, and in an earlier test by 38 in VN."}, "notes": ["The spectrum is that of independent particles, without local fields or spin–orbit coupling. The free electrons' damping isn't calculated, but taken as 0.1 eV. The transitions between bands are smeared by 0.1 eV, and their lifetimes, which would smooth peaks and dips, are left out.", "A reflectance is a flat surface's at normal incidence, and the colour is that of its mirror reflection in daylight. They and ε are means over polarisations. The film is free-standing and has that mean ε, and the sunlight is AM1.5G. The sphere is far smaller than the wavelength, and a value for a range is a mean over photon energy.", "These are the figures of the magnetic order that is given, and can change much with that order. The plasma energy and colour can be far off if the moments are false.", "The lowest plasmon is taken as the first energy at which ε₁ rises through zero with an ε₂ under 2, or under 5 if that zero is sharp. The strongest peak of energy loss can lie far higher. Over 8 eV ε₁ often grazes zero, so the plasmon can be many eV wide, and another zero could have counted. Its energy hasn't been tested against measurement.", "The remaining notes are on the crystal's structure and ground state.", "r²SCAN puts the magnetic metals Cr, Fe and Co too low in energy beside many of their compounds, so one that has been made can seem unstable, most of all where that element is among its competing phases.", "r²SCAN can give a metal moments that are too large, or that the real one lacks, and can choose the wrong order."], "caution": "The crystal's structure or ground state is in some doubt; see the notes after the results.", "structure": {"cell": {"a": 3.613, "c": 7.225}, "sites": [["Fe", "1a", 0, 0, 0], ["Fe", "1b", 0, 0, 0.5], ["Fe", "4i", 0, 0.5, 0.2554], ["Ga", "1c", 0.5, 0.5, 0], ["Si", "1d", 0.5, 0.5, 0.5]], "relaxed_in": "r²SCAN", "starting_structure": "a guess, made by putting other elements into another crystal's structure, and relaxing or resizing it with learned potentials"}, "values": {"unscreened_plasma_energy_of_free_electrons_eV": 3.99, "least_unscreened_plasma_energy_over_polarisations_eV": 3.93, "polarisation_of_plasmon_and_onset": "none, as they are those of the mean ε", "lowest_plasmon_eV": 19.32, "interband_onset_eV": null, "reflectance_percent": {"450 nm": 54, "550 nm": 65, "633 nm": 68, "650 nm": 67}, "permittivity_at_633_nm": {"ε1": -12, "ε2": 30}, "interband_ε2": {"0.5 eV": 50, "0.75 eV": 34, "1 eV": 45, "1.25 eV": 40, "1.5 eV": 35, "2 eV": 28, "3 eV": 14, "5 eV": 8.1}, "plasmonic_quality_−ε1/ε2_at_633_nm": 0.39, "colour_CIELAB": {"L*": 84, "a*": -1, "b*": 9, "C*": 9}, "sunlight_absorbed_by_an_opaque_piece_percent": 37, "daylight_through_a_10_nm_film_percent": 20, "width_of_hyperbolic_range_eV": 0.0, "absorption_of_a_small_sphere_in_water_um2_per_um3": {"400 to 700 nm": 15, "700 to 1350 nm": 3.6}, "mean_interband_ε2_from_800_to_2500_nm": 39}, "ground_state": {"method": "r²SCAN", "program": "dft", "energy_above_hull_meV_per_atom": 2, "magnetic_order": "ferromagnetic"}, "notes_on_the_results": {"notes": ["The free electrons' plasma energy is 3.99 eV (4.0 across c and 3.9 along c). The mean ε₁ first rises through zero at 0.73 eV, but with an ε₂ of 38 that is too damped to count as a plasmon. The lowest zero that is sharp, or has little loss, is the plasmon at 19.32 eV.", "Up to 8 eV, the mean ε₂ of the transitions between bands has local peaks of 45 at 1.0 eV and 8.7 at 4.7 eV. It is already over 1 at 0.3 eV, the lowest energy that is looked at, so no onset is given. A clear window, in which it stays under 1 just above the plasmon, is looked for only where the plasmon lies under 5 eV.", "Between 0.5 and 5 eV, a small sphere of it in water absorbs with its most prominent peak at 4.12 eV, where its cross-section for each volume is 54 μm² per μm³ and ε is −0.81 + 7.2i. The sphere's plasmon needs ε₁ near −3.5 and a small ε₂.", "From 7.48 eV to 7.62 eV, ε₁ is negative for one polarisation and positive for another, and that is the widest of several such stretches. But to count as hyperbolic it has to be larger in size than ε₂ in both, and no such range is 0.05 eV wide. Within that stretch it comes nearest at 7.56 eV, where ε is 0.08 + 6.1i across c and −0.15 + 6.1i along c.", "The remaining notes are on the crystal's structure and ground state.", "Learned potentials relaxed some other structures of this formula and put them higher, and DFT didn't calculate them, so one may still be lower."]}, "run_times": {"this_property": ["r²SCAN single point with independent-particle optics (8 atoms, 968 k-points, 61 empty bands, spin-polarised): 51 min on 4 vCPUs (AMD EPYC)."]}}